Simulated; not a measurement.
{"formula": "C15H13N5O", "space_group": "P-1", "property": "refractive index and optical absorption", "method": {"name": "r²SCAN+rVV10 by independent particles, moved to HSE06's gap, without excitons, local fields, phonons or spin–orbit coupling", "program": "dft", "known_error": "In our tests on three crystals of molecules or rare-gas atoms the refractive index was 6 to 9% too high, partly because their relaxed cells are denser than the measured ones."}, "notes": ["Local fields, which are strong in a molecule or a molecular ion, would lower the index most along its bonds, and can halve the birefringence, though they hardly changed a carbonate's.", "The onsets rest on HSE06's gap, which is too narrow in such crystals, and leave out excitons, which lower a real edge and so take back much of that error, or reverse it. In our two tests, that gap lay 0.3 and 0.4 eV above the measured edge of absorption.", "Coordinates of k are in the reciprocal axes of the conventional cell.", "The remaining notes are on the crystal's structure and ground state.", "In a crystal of molecules, the gap in r²SCAN+rVV10 was typically 35 to 45% narrower than by G₀W₀ in our tests."], "structure": {"cell": {"a": 7.581, "b": 8.043, "c": 12.6, "alpha": 109.11, "beta": 92.03, "gamma": 115}, "sites": [["C", "2i", 0.0285, 0.0505, 0.1333], ["C", "2i", 0.0972, 0.5939, 0.7412], ["C", "2i", 0.0883, 0.5037, 0.2194], ["C", "2i", 0.19, 0.0683, 0.1632], ["C", "2i", 0.1882, 0.0802, 0.6622], ["C", "2i", 0.2413, 0.3799, 0.4806], ["C", "2i", 0.2432, 0.5158, 0.4589], ["C", "2i", 0.266, 0.4685, 0.9624], ["C", "2i", 0.2583, 0.6832, 0.4325], ["C", "2i", 0.2789, 0.6612, 0.3072], ["C", "2i", 0.3116, 0.8602, 0.3007], ["C", "2i", 0.3573, 0.7478, 0.1039], ["C", "2i", 0.3516, 0.2187, 0.6867], ["C", "2i", 0.3812, 0.0771, 0.1935], ["C", "2i", 0.4547, 0.6107, 0.2813], ["H", "2i", 0.0738, 0.6567, 0.6805], ["H", "2i", 0.0429, 0.9598, 0.6432], ["H", "2i", 0.1149, 0.968, 0.8959], ["H", "2i", 0.1472, 0.4847, 0.6973], ["H", "2i", 0.1331, 0.7131, 0.4523], ["H", "2i", 0.2124, 0.7076, 0.8154], ["H", "2i", 0.1874, 0.3122, 0.9105], ["H", "2i", 0.242, 0.2598, 0.4993], ["H", "2i", 0.3915, 0.8155, 0.4884], ["H", "2i", 0.4327, 0.5167, 0.192], ["H", "2i", 0.4652, 0.1958, 0.2763], ["H", "2i", 0.4535, 0.5201, 0.3302], ["H", "2i", 0.4667, 0.0996, 0.1272], ["O", "2i", 0.2961, 0.9871, 0.3792], ["N", "2i", 0.0699, 0.4501, 0.1097], ["N", "2i", 0.2289, 0.5494, 0.0672], ["N", "2i", 0.3538, 0.8881, 0.201], ["N", "2i", 0.4087, 0.6054, 0.9388], ["N", "2i", 0.4675, 0.7842, 0.0284]], "relaxed_in": "r²SCAN+rVV10", "starting_structure": "a measured one from the Crystallography Open Database"}, "values": {"refractive_index_at_long_wavelengths": 1.75, "electronic_permittivity": 3.06, "refractive_index_at_589_nm": 1.78, "refractive_index_at_589_nm_by_polarisation": {"at 31° from a": 1.7, "at 54° from b": 1.79, "at 41° from c": 1.85}, "birefringence_at_long_wavelengths": 0.136, "birefringence_at_589_nm": 0.151, "abbe_number": 32, "onset_of_direct_absorption_at_1_per_μm_eV": 4.9, "onset_above_band_gap_eV": 0.04, "onset_of_direct_absorption_at_10_per_μm_eV": 4.97, "direct_absorption_at_589_nm_per_μm": 0, "efficiency_of_an_ideal_solar_cell_0.5_μm_thick_by_direct_absorption_percent": 0.0}, "ground_state": {"method": "r²SCAN+rVV10", "program": "dft", "energy_above_hull_meV_per_atom": 449, "magnetic_order": "none"}, "notes_on_the_results": {"notes": ["Every transition is moved up by 0.96 eV, which makes the least direct gap 4.87 eV, as in HSE06. That is also its band gap, to within 0.02 eV.", "The transition across r²SCAN+rVV10's least direct gap, at the zone-boundary point k = (0, 0, 0.5), is forbidden or nearly so: its Kane energy 2|p|²/m is under 0.01 eV. The first transition at that point whose mean Kane energy is 1 eV or more lies 0.71 eV higher.", "Some polarisation reaches 1 per μm at 4.87 eV, and at 4.98 eV all of them do, a spread of 0.10 eV. The first polarisation lies at 56° from b and the last at 12° from a, 82° apart.", "Up to 12 eV, the mean ε₂, smoothed by 0.1 eV, has peaks of 3.1 at 5.7 eV and 4.4 at 7.9 eV.", "The remaining notes are on the crystal's structure and ground state.", "Its volume ends 7% smaller than in the measured structure from which it began. The calculation leaves out thermal and zero-point expansion."]}, "run_times": {"this_property": ["HSE06 single point with band energies (68 atoms, 12 k-points, bands at 6 k-points): 53 s on 32 vCPUs (Intel Xeon).", "r²SCAN+rVV10 single point with independent-particle optics (68 atoms, 32 k-points, 263 bands, k·p interpolation between the k-points): 1.8 min on 16 vCPUs (Intel Xeon).", "r²SCAN+rVV10 single point with independent-particle optics (68 atoms, 32 k-points, 1 k-point for the optics, 101 empty bands): 60 s on 16 vCPUs (Intel Xeon).", "Together these used 72 vCPU-minutes."]}}